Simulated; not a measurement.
{"formula": "La2FeSbO7", "space_group": "Imma", "property": "magnetic ordering temperature, exchange couplings and magnons", "method": {"name": "r²SCAN linear response, with a classical Monte Carlo", "program": "The DFT code and UppASD 6.0.2", "known_error": "On insulators it came within a fifth of the measured ordering temperature for 10 of 16 in our first test, but within a quarter for only 3 of 11 in a second, where it gave 0.5 to 5 times the measured one."}, "notes": ["The spins are turned slightly, with all the electrons free to relax, and the energy is mapped on E = −Σ J e·e over pairs of unit vectors, so a positive J favours parallel spins.", "The magnons are from linear spin-wave theory without anisotropy.", "The response is on a k-mesh of 64 points, with 232 empty bands and a smearing of 0.05 eV.", "The response leaves out the U with which the crystal was relaxed.", "The Curie–Weiss temperature is much rougher than an ordering temperature, and can have the wrong sign where couplings compete.", "A coupling's neighbours are the number of such pairs that an atom of its first site has, on average.", "With the same couplings, quantum spins S would have mean-field and Curie–Weiss temperatures (S + 1)/S times as large as these classical ones.", "For Cr, Mn, Fe and Ni, r²SCAN's couplings are about 1.1 to 1.7 times too strong (judging by Alaei et al., arXiv:2504.15764). Classical spins order too low, which partly hides that in the temperature.", "The values leave out spin–orbit coupling.", "The remaining notes are on the crystal's structure and ground state.", "In our tests on oxides, the gap in r²SCAN with a U missed measured ones by 0.5 eV on average, and was about as often too wide as too narrow.", "r²SCAN+U can choose the wrong magnetic order, or give one to a crystal that really has none."], "structure": {"cell": {"a": 7.45, "b": 7.532, "c": 10.566}, "sites": [["La", "4a", 0, 0, 0], ["La", "4c", 0.25, 0.25, 0.25], ["Fe", "4d", 0.25, 0.25, 0.75], ["Sb", "4b", 0, 0, 0.5], ["O", "4e", 0, 0.25, 0.1262], ["O", "4e", 0, 0.25, 0.4282], ["O", "4e", 0, 0.25, 0.8298], ["O", "16j", 0.1957, 0.0422, 0.6241]], "relaxed_in": "r²SCAN+U (U = 2.5 eV on Fe)", "starting_structure": "a guess, made by putting other elements into another crystal's structure, and relaxing or resizing it with learned potentials"}, "values": {"neel_temperature_K": 138, "mean_field_temperature_K": 296, "curie_weiss_temperature_K": -276, "model_keeps_the_order": true, "magnon_bandwidth_meV": 33, "fastest_magnon_speed_km_per_s": 17, "slowest_magnon_speed_km_per_s": 6.9, "mean_spins_with_what_they_induce_μB": {"Fe": 4.88}, "chief_couplings": [{"pair": "Fe–Fe", "distance_Å": 3.73, "neighbours": 2, "spins": "opposed", "J_meV": -31.8}, {"pair": "Fe–Fe", "distance_Å": 6.49, "neighbours": 4, "spins": "opposed", "J_meV": -2.4}, {"pair": "Fe–Fe", "distance_Å": 7.45, "neighbours": 2, "spins": "parallel", "J_meV": 1.5}]}, "ground_state": {"method": "r²SCAN+U", "program": "dft", "energy_above_hull_meV_per_atom": 18, "magnetic_order": "antiferromagnetic"}, "notes_on_the_results": {"notes": ["In this calculation it is an insulator.", "All of one atom's couplings add up to: Fe +76.5 meV. In such a sum each counts as positive where it favours this order. The model fades them out between 7 and 14 Å, and each sum is of the faded ones, though the chief couplings are given whole. In the model, parallel spins lie 74 meV per spin above this order, with the structure held.", "In the model this order is stable against every small turn, so no spiral, canting or other order lies lower."]}, "run_times": {"this_property": ["r²SCAN single point (22 atoms, 72 k-points, spin-polarised, light settings): 12 s on 16 vCPUs (AMD EPYC).", "r²SCAN single point with exchange couplings (22 atoms, 4×4×4 k-mesh, spin-polarised): 5.4 min on 16 vCPUs (AMD EPYC).", "UppASD, classical Heisenberg Monte Carlo temperature scan with the model's ground state and spin waves (2 spins and 82 couplings per cell, supercells of some thousands of spins): 16 s on 16 vCPUs (Intel Xeon).", "Together these used 94 vCPU-minutes."]}}